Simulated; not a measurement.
{"formula": "LaCuTeS", "space_group": "P2_1/c", "property": "point defect", "of": {"defect": "Mg on Cu's site"}, "method": {"name": "HSE06 supercell at one k-point, with the atoms held where r²SCAN left them after a search in PBEsol, and corrected for its size", "program": "VASP 6.6.1, with our DFT code for the band gap and the permittivities, and pydefect 0.10.1 for the correction", "known_error": "Twenty donors' levels were 0.13 eV from measured ones on average, but the eight deeper than 0.1 eV were 0.3 off and the worst 1.2."}, "notes": ["Charges from +1 to −1 were calculated, in a supercell of 48 atoms whose images lie 10.2 Å apart. There, at one mean-value k-point, away from Γ, VASP relaxed ten defect structures with PBEsol, and then, with r²SCAN, the best at each charge that the defect held. A relaxation stops, often at its first step in the second functional, once it is predicted to gain under 4 meV more in the first or 8 meV in the second, and that gain is counted. One that runs out of steps may have up to 50 meV left. The size correction (after Kumagai and Oba) uses a static permittivity of 20 to 26 by axis.", "Only the nearest neighbours are listed, so longer bonds may be left out.", "A shallow level's depth isn't the hybrid's own, since the model takes its mass and permittivity from the study in r²SCAN.", "The remaining notes are on the crystal's structure and ground state.", "r²SCAN puts Cu's and Ag's filled d levels too high, so such a compound's gap is typically 0.6 to 1.1 eV too narrow, and can close.", "With spin–orbit coupling a gap in r²SCAN is usually too narrow, so it needn't be nearer the real one than the gap without."], "caution": "Some of these results are doubtful; see the notes after them.", "structure": {"cell": {"a": 6.514, "b": 7.792, "c": 7.512, "beta": 94.69}, "sites": [["La", "4e", 0.1428, 0.0292, 0.2765], ["Cu", "4e", 0.4289, 0.6541, 0.4564], ["Te", "4e", 0.3805, 0.1088, 0.7228], ["S", "4e", 0.0948, 0.7277, 0.4999]], "relaxed_in": "r²SCAN", "starting_structure": "a measured one from the Crystallography Open Database"}, "values": {"host_band_gap_eV": 1.07, "stable_charges": [1, 0], "transition_levels": [{"charges": "+1/0", "above_valence_band_eV": 1.05, "below_conduction_band_eV": 0.01, "kind": "shallow donor"}]}, "ground_state": {"method": "r²SCAN", "program": "our DFT code", "energy_above_hull_meV_per_atom": 0, "magnetic_order": "none"}, "notes_on_the_results": {"notes": ["VASP then ran HSE06 on two of the defect's structures and on the perfect cell, with the atoms held. Those are the states that were stable in r²SCAN or might become so, and the hybrid hasn't tested any other charge. The valence-band top is the perfect cell's highest level, moved by r²SCAN's step from its k-point to the true top, and the gap of 1.1 eV is HSE06's by our DFT code. These values leave out spin–orbit coupling, which narrows the ground state's gap by 0.14 eV.", "As the Fermi level rises through the gap, the defect's charge goes from +1 to 0. (+1/0) is shallow: no deeper state of its electron was found, and a hydrogen-like model with a calculated band mass of 0.43 free-electron masses binds it by roughly 0.012 eV. No negative state was found to be stable in the gap.", "Counting from the valence-band top, the study from r²SCAN's energies, in the same gap, has (+1/0) shallow, about 0.012 eV from the conduction-band bottom by a hydrogen-like model.", "At a charge of +1, it has 1 S at 2.36 Å, 3 Te at 2.69 to 2.79 Å and 1 Cu at 2.85 Å, where Cu had 1 S at 2.30 Å, 1 Cu at 2.64 Å and 3 Te at 2.64 to 2.70 Å.", "In HSE06 some of the charge is in a band at a charge of 0, so that state is left out.", "Much of the conduction-band bottom lies on La, whose 4f levels r²SCAN misplaces, so the defect's levels are less sure than usual. At a charge of −1 the extra electrons spread widely from each of the search's usual starting structures that settled in PBEsol, whose conduction band lies too low. So four distorted starting structures were relaxed again at a k-point where that band lies 0.36 eV higher. None gave a settled structure with those electrons localised in the gap. A DX centre isn't ruled out.", "These further numbers aren't settled. A state at a charge of 0 isn't counted, since some of the charge is in a band. If it is counted, then by HSE06's own states, at +1 and 0, (+1/0) lies 0.20 eV inside the conduction band. The energy of so spread an electron depends on the cell. At its one k-point, the perfect crystal's lowest empty level lies 0.45 eV above the conduction-band bottom, and the electron gains up to 0.11 eV by exchange with itself."]}, "run_times": {"this_property": ["Our DFT code, r²SCAN single point (16 atoms, 24 k-points): 17 s on 4 vCPUs (AMD EPYC).", "Our DFT code, HSE06 single point, 2 runs (16 atoms, 48 k-points): 2.9 min each on 32 vCPUs (AMD EPYC).", "Our DFT code, r²SCAN single point with band energies (16 atoms, 54 k-points, bands at 4 k-points): 23 s on 4 vCPUs (AMD EPYC).", "Our DFT code, r²SCAN DFPT Γ-point phonons, permittivity and Born charges with their ground state (16 atoms, 112 k-points, further k-points of its own for the field's response): 10 min on 16 vCPUs (AMD EPYC).", "pydefect, finite-size charge corrections, 10 runs: 2 to 3 s each on 4 vCPUs, summing to 27 s.", "Its runs, timed or not, include those on the perfect crystal, and the semilocal search for the defect's structures."]}}